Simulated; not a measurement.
{"subject": "Diffusion of S in place of Co, with one Co vacancy, along the Σ3 (112)[1-10] symmetric tilt boundary of CoSi2 (fluorite)", "series": ["Vacancies, alone or with a guest, diffusing along the Σ3 (112)[1-10] symmetric tilt boundary of CoSi2 (fluorite), in which the moving element changes", "Diffusion of S in place of Co, with one Co vacancy, along grain boundaries of CoSi2 (fluorite), in which the boundary changes"], "method": "Plane-wave PAW r²SCAN, at a cutoff of 510 eV, with no spin–orbit coupling, zero-point energy, tunnelling or entropy. The periodic cell has 198 sites and one defect, 9.2 Å from its images. Its size is fixed, as are the atoms at its second boundary, 12.1 Å away. The perfect crystal's cell has 96 sites, and meshes that are about as dense. The perfect crystal's lowest form was also relaxed in r²SCAN in a cell of 324 sites. That changes its lowest energy by -0.11 eV in r²SCAN, and the segregation energies count from there. PBEsol and RPBE take r²SCAN's change. The perfect crystal's barriers are still the smaller cell's. A learned potential proposed the defect's forms and the hops between them, some of several atoms at once, within about 4.5 Å of the boundary. An optimiser of ours then relaxed on r²SCAN's forces the forms that might be lowest, and the forms and saddles of the lowest routes, aiming at 0.03 eV/Å, on 4 k-points and with a Gaussian smearing of 0.25 eV. Those runs had no spin. It passed by those of the host's hops that the potential, corrected by the case's DFT results, put about 0.3 eV or more under their route's top. For some lesser hop it found only a path that stays under the route's top, and no saddle. Hops in which atoms pass from site to site in a ring round the cell, or that take an antisite about half its width from the rest of the defect, were left out. Each relaxed hop was traced from end to end, in steps that move no atom by more than about 1 Å, so a short one may have no points but its ends and its top. No frequencies were calculated. Each energy is a single point on 24 k-points, with a search for lower electronic states, extrapolated from a smearing of 0.15 eV. There the program solves a few k-points and interpolates to the rest, and the search's trials take a coarser mesh. The other methods are such single points on r²SCAN's deciding structures, on 24 k-points, scaled to their own volume of CoSi2: PBEsol (390 eV, lengths × 0.9993) and RPBE (390 eV, lengths × 1.0144). Lengths, charges and moments are r²SCAN's. A route is a chain of hops that carries S on without end, at least partly along the named direction, and its migration barrier is its highest point over that defect's lowest form. A guest and its vacancy or extra atom travel together, within about half the cell's width, so routes on which they part are left out. Of the host's atoms only Co was sent from site to site, so forms and routes with antisites weren't sought, though any that turned up count. They could raise or lower the barrier. Each migration barrier counts from the lowest state in its own cell, so where the boundary binds the mover it can have a higher one than the crystal and still carry more.", "known_errors": "In random cases without a gap, a second search, twice as hard and on another potential, changed the easiest direction's value by 0.03 eV on average (2% of the mean value), and by over 0.1 eV in 4 of 32, and the other direction's by 0.02 eV on average (1% of the mean value), and by over 0.1 eV in 3 of 32. In tests, mostly of metals' grain boundaries, a new search in a cell of about twice the area changed the easiest direction's value by 0.15 eV on average (8% of the mean value), and by over 0.1 eV in 7 of 12, and the other direction's by 0.13 eV on average (6% of the mean value), and by over 0.1 eV in 3 of 11. One ordered boundary or interface at 0 K isn't a real one, which is more disordered and has many routes. ", "lab_check": "Too few measurements could be compared to pass or fail our migration barriers in conducting compounds. The mean error of r²SCAN was 1.56 eV for 3 loosely measured activation energies of guests in films of TiN (205% of their size, with all of ours too high). Such measurements disagree widely, and a film may have open gaps between its grains.", "clean_boundary": {"method": "r²SCAN", "crystal": "fluorite", "sigma": 3, "disorientation_deg": 60.0, "energy_J_m2": 0.712, "excess_volume_A": 0.14, "roomiest_hole_radius_A": 2.33, "roomiest_hole_radius_in_the_bulk_A": 2.3, "repeat_in_coincidence_cells": 1, "found_by": "A search of 869 trials on interatomic potentials, ranked by the learned PET-MAD, varied the grains' slide, the boundary's number of atoms and its repeat, at the crystal's composition. r²SCAN relaxed the lowest candidates, and this is the lowest of those that ended soundly, or the simplest that ties with it."}, "doubts": ["Some of these results are doubtful; see the notes after them."], "in_the_perfect_crystal": [{"defect": "S in place of Co, with one Co vacancy", "searched": {"PET-MAD": {"starts": 104, "forms": 58, "paths": 226}, "r²SCAN": {"forms": 4, "paths": 3, "further_tops_looked_at": 1}}, "forms": [{"form": "A", "S": {"neighbours_A": {"Si": [2.38, 2.38, 2.48, 2.49, 2.49, 2.49, 2.68, 2.69]}, "next_atom_beyond_those_A": 3.6, "Voronoi_volume_A3": 13.7, "from_the_nearest_Co_site_A": 0.21, "Bader_charge_e": -1.47}, "emptiest_Co_site_before_it_was_emptied": {"neighbours_A": {"Si": [2.3, 2.3, 2.3, 2.3, 2.3, 2.3, 2.3, 2.3]}, "next_atom_beyond_those_A": 3.76, "Voronoi_volume_A3": 10.6}, "nearest_atom_to_that_site_now_A": 1.99, "S_to_that_A": 3.97, "over_the_lowest_form_eV": {"r²SCAN": 0.0}}, {"form": "B", "S": {"neighbours_A": {"Co": [2.28, 2.28], "Si": [2.39, 2.4, 2.64, 2.73]}, "next_atom_beyond_those_A": 2.93, "Voronoi_volume_A3": 15.7, "from_the_nearest_Co_site_A": 1.8, "Bader_charge_e": -0.95}, "antisites": ["S on Si, 2.3 Å from the empty site", "Si on Co, 3.8 Å from the empty site"], "element_of_the_empty_site": "Co", "emptiest_Co_site_before_it_was_emptied": {"neighbours_A": {"Si": [2.3, 2.3, 2.3, 2.3, 2.3, 2.3, 2.3, 2.3]}, "next_atom_beyond_those_A": 3.76, "Voronoi_volume_A3": 10.6}, "nearest_atom_to_that_site_now_A": 0.05, "S_to_that_A": 2.73, "host_atoms_well_off_their_sites": 1, "over_the_lowest_form_eV": {"r²SCAN": 0.58}}, {"form": "C", "S": {"neighbours_A": {"Co": [2.18], "Si": [2.39, 2.43, 2.44, 2.47, 2.49, 2.51, 2.65]}, "next_atom_beyond_those_A": 3.65, "Voronoi_volume_A3": 12.7, "from_the_nearest_Co_site_A": 0.07, "Bader_charge_e": -1.42}, "antisites": ["Co on Si, 2.3 Å from the empty site", "Si on Co, 3.8 Å from the empty site"], "element_of_the_empty_site": "Co", "emptiest_Co_site_before_it_was_emptied": {"neighbours_A": {"Si": [2.3, 2.3, 2.3, 2.3, 2.3, 2.3, 2.3, 2.3]}, "next_atom_beyond_those_A": 3.76, "Voronoi_volume_A3": 10.6}, "nearest_atom_to_that_site_now_A": 0.11, "S_to_that_A": 3.72, "host_atoms_well_off_their_sites": 2, "over_the_lowest_form_eV": {"r²SCAN": 2.02}}], "main_hops": [{"hop": 1, "between_forms": ["C", "A"], "atoms_that_move_A": [["Co", 2.1], ["Si", 1.91]], "Co_at_the_top": {"neighbours_A": {"S": [2.27], "Si": [2.29, 2.3, 2.31, 2.38], "Co": [2.66]}, "next_atom_beyond_those_A": 3.21, "Voronoi_volume_A3": 14.5, "Bader_charge_e": -0.18}, "top_over_its_two_ends_eV": {"r²SCAN": [0.37, 2.39]}, "top_over_the_lowest_form_eV": {"r²SCAN": 2.39}}, {"hop": 2, "between_forms": ["B", "C"], "atoms_that_move_A": [["Co", 2.07], ["S", 1.73]], "S_at_the_top": {"neighbours_A": {"Co": [2.27], "Si": [2.37, 2.37, 2.39, 2.56, 2.62, 2.68, 2.83]}, "next_atom_beyond_those_A": 3.34, "Voronoi_volume_A3": 13.7, "Bader_charge_e": -1.32}, "top_over_its_two_ends_eV": {"r²SCAN": [1.8, 0.37]}, "top_over_the_lowest_form_eV": {"r²SCAN": 2.39}}, {"hop": 3, "between_forms": ["C", "C"], "atoms_that_move_A": [["Si", 1.82], ["Si", 1.82]], "Si_at_the_top": {"neighbours_A": {"Co": [2.21], "Si": [2.33, 2.34, 2.49, 2.5, 2.62, 2.75]}, "next_atom_beyond_those_A": 3.04, "Voronoi_volume_A3": 14.1, "Bader_charge_e": -0.12}, "top_over_its_two_ends_eV": {"r²SCAN": [0.39, 0.39]}, "top_over_the_lowest_form_eV": {"r²SCAN": 2.41}}], "lowest_route_in_any_direction": {"hops_in_a_repeat": 10, "repeat_A": 3.76, "highest_hop": 3, "migration_barrier_eV": {"r²SCAN": 2.41, "PBEsol": 2.35, "RPBE": 2.1}}}], "at_the_boundary": [{"defect": "S in place of Co, with one Co vacancy", "searched": {"PET-MAD": {"starts": 563, "forms": 408, "paths": 825}, "r²SCAN": {"forms": 49, "paths": 35, "further_tops_looked_at": 25}}, "forms": [{"form": "A", "S": {"height_A": 1.16, "neighbours_A": {"Co": [2.21], "Si": [2.29, 2.4, 2.41, 2.52, 2.58, 2.59, 2.59]}, "next_atom_beyond_those_A": 3.15, "Voronoi_volume_A3": 12.8, "from_the_nearest_Co_site_A": 0.3, "Bader_charge_e": -1.38}, "emptiest_Co_site_before_it_was_emptied": {"height_A": 1.15, "neighbours_A": {"Si": [2.26, 2.28, 2.29, 2.29, 2.31, 2.31, 2.31], "Co": [2.41]}, "next_atom_beyond_those_A": 3.0, "Voronoi_volume_A3": 10.6}, "nearest_atom_to_that_site_now_A": 2.12, "S_to_that_A": 3.96, "over_the_lowest_form_eV": {"r²SCAN": 0.0}}, {"form": "B", "S": {"height_A": 1.43, "neighbours_A": {"Si": [2.23, 2.38, 2.39]}, "next_atom_beyond_those_A": 2.75, "Voronoi_volume_A3": 16.3, "from_the_nearest_Co_site_A": 0.65, "Bader_charge_e": -1.37}, "emptiest_Co_site_before_it_was_emptied": {"height_A": 1.15, "neighbours_A": {"Si": [2.26, 2.28, 2.29, 2.29, 2.31, 2.31, 2.31], "Co": [2.41]}, "next_atom_beyond_those_A": 3.0, "Voronoi_volume_A3": 10.6}, "nearest_atom_to_that_site_now_A": 1.64, "S_to_that_A": 3.94, "over_the_lowest_form_eV": {"r²SCAN": 0.7}}, {"form": "C", "S": {"height_A": 0.32, "neighbours_A": {"Si": [2.28, 2.36, 2.49, 2.5, 2.58, 2.59]}, "next_atom_beyond_those_A": 2.95, "Voronoi_volume_A3": 15.7, "from_the_nearest_Co_site_A": 0.43, "Bader_charge_e": -1.4}, "emptiest_Co_site_before_it_was_emptied": {"height_A": 2.0, "neighbours_A": {"Si": [2.22, 2.29, 2.29, 2.34, 2.34, 2.34, 2.34, 2.38]}, "next_atom_beyond_those_A": 3.71, "Voronoi_volume_A3": 10.8}, "nearest_atom_to_that_site_now_A": 1.93, "S_to_that_A": 4.41, "over_the_lowest_form_eV": {"r²SCAN": 1.17}}, {"form": "D", "S": {"height_A": 0.01, "neighbours_A": {"Si": [2.18, 2.23, 2.27]}, "next_atom_beyond_those_A": 2.77, "Voronoi_volume_A3": 15.8, "from_the_nearest_Co_site_A": 0.81, "Bader_charge_e": -1.55}, "emptiest_Co_site_before_it_was_emptied": {"height_A": 1.15, "neighbours_A": {"Si": [2.26, 2.28, 2.29, 2.29, 2.31, 2.31, 2.31], "Co": [2.41]}, "next_atom_beyond_those_A": 3.0, "Voronoi_volume_A3": 10.6}, "nearest_atom_to_that_site_now_A": 2.15, "S_to_that_A": 2.81, "host_atoms_well_off_their_sites": 1, "over_the_lowest_form_eV": {"r²SCAN": 1.29}}, {"form": "E", "S": {"height_A": 0.52, "neighbours_A": {"Co": [2.03], "Si": [2.1, 2.13, 2.31]}, "next_atom_beyond_those_A": 2.8, "Voronoi_volume_A3": 15.0, "from_the_nearest_Co_site_A": 1.16, "Bader_charge_e": -1.51}, "emptiest_Co_site_before_it_was_emptied": {"height_A": 1.15, "neighbours_A": {"Si": [2.26, 2.28, 2.29, 2.29, 2.31, 2.31, 2.31], "Co": [2.41]}, "next_atom_beyond_those_A": 3.0, "Voronoi_volume_A3": 10.6}, "nearest_atom_to_that_site_now_A": 2.14, "S_to_that_A": 4.05, "over_the_lowest_form_eV": {"r²SCAN": 1.63}}, {"form": "F", "S": {"height_A": 0.63, "neighbours_A": {"Si": [2.09, 2.11, 2.45], "Co": [2.1]}, "next_atom_beyond_those_A": 2.98, "Voronoi_volume_A3": 16.0, "from_the_nearest_Co_site_A": 1.51, "Bader_charge_e": -1.46}, "emptiest_Co_site_before_it_was_emptied": {"height_A": 2.0, "neighbours_A": {"Si": [2.22, 2.29, 2.29, 2.34, 2.34, 2.34, 2.34, 2.38]}, "next_atom_beyond_those_A": 3.71, "Voronoi_volume_A3": 10.8}, "nearest_atom_to_that_site_now_A": 2.1, "S_to_that_A": 2.55, "over_the_lowest_form_eV": {"r²SCAN": 1.94}}, {"form": "G", "S": {"height_A": 0.13, "neighbours_A": {"Si": [2.27, 2.34, 2.41, 2.54, 2.62, 2.69, 2.93]}, "next_atom_beyond_those_A": 3.24, "Voronoi_volume_A3": 15.8, "from_the_nearest_Co_site_A": 0.52, "Bader_charge_e": -1.43}, "emptiest_Co_site_before_it_was_emptied": {"height_A": 2.0, "neighbours_A": {"Si": [2.22, 2.29, 2.29, 2.34, 2.34, 2.34, 2.34, 2.38]}, "next_atom_beyond_those_A": 3.71, "Voronoi_volume_A3": 10.8}, "nearest_atom_to_that_site_now_A": 1.93, "S_to_that_A": 4.41, "host_atoms_well_off_their_sites": 1, "over_the_lowest_form_eV": {"r²SCAN": 2.18}}], "main_hops": [{"hop": 1, "between_forms": ["one that isn't listed", "one that isn't listed"], "atoms_that_move_A": [["Co", 2.29], ["Si", 1.23]], "Co_at_the_top": {"height_A": 0.36, "neighbours_A": {"S": [2.07], "Si": [2.18, 2.19, 2.29, 2.47]}, "next_atom_beyond_those_A": 2.67, "Voronoi_volume_A3": 13.0, "Bader_charge_e": -0.42}, "top_over_the_lowest_form_eV": {"r²SCAN": 2.42}}, {"hop": 2, "between_forms": ["E", "D"], "atoms_that_move_A": [["Co", 2.73], ["S", 1.59]], "S_at_the_top": {"height_A": 0.68, "neighbours_A": {"Co": [2.06], "Si": [2.15, 2.18, 2.29]}, "next_atom_beyond_those_A": 2.8, "Voronoi_volume_A3": 14.8, "Bader_charge_e": -1.49}, "top_over_its_two_ends_eV": {"r²SCAN": [0.83, 1.16]}, "top_over_the_lowest_form_eV": {"r²SCAN": 2.46}}, {"hop": 3, "between_forms": ["F", "B"], "atoms_that_move_A": [["S", 2.03], ["Si", 1.43], ["Si", 0.85]], "S_at_the_top": {"height_A": 0.62, "neighbours_A": {"Co": [2.1], "Si": [2.12, 2.12, 2.44]}, "next_atom_beyond_those_A": 3.05, "Voronoi_volume_A3": 15.5, "Bader_charge_e": -1.45}, "top_over_its_two_ends_eV": {"r²SCAN": [1.54, 2.78]}, "top_over_the_lowest_form_eV": {"r²SCAN": 3.48}}, {"hop": 4, "between_forms": ["G", "C"], "atoms_that_move_A": [["Co", 2.37]], "Co_at_the_top": {"height_A": 2.34, "neighbours_A": {"Si": [2.14, 2.15, 2.18, 2.19]}, "next_atom_beyond_those_A": 2.72, "Voronoi_volume_A3": 13.0, "Bader_charge_e": -0.74}, "top_over_its_two_ends_eV": {"r²SCAN": [1.49, 2.5]}, "top_over_the_lowest_form_eV": {"r²SCAN": 3.67}}], "lowest_route_along_[1-10]": {"hops_in_a_repeat": 14, "repeat_A": {"[1-10]": 3.76, "[11-1]": 0.0}, "highest_hop": 2, "migration_barrier_eV": {"r²SCAN": 2.46, "PBEsol": 2.44, "RPBE": 2.09}}, "lowest_route_along_[11-1]": {"hops_in_a_repeat": 26, "repeat_A": {"[1-10]": 3.76, "[11-1]": 9.21}, "highest_hop": 4, "migration_barrier_eV": {"r²SCAN": 3.67, "PBEsol": 3.6, "RPBE": 3.14}}}], "result": {"in the perfect crystal": {"migration_barrier_eV": {"r²SCAN": 2.41, "PBEsol": 2.35, "RPBE": 2.1}}, "along [1-10]": {"migration_barrier_eV": {"r²SCAN": 2.46, "PBEsol": 2.44, "RPBE": 2.09}}, "along [11-1]": {"migration_barrier_eV": {"r²SCAN": 3.67, "PBEsol": 3.6, "RPBE": 3.14}}, "segregation_energy_eV_negative_if_bound": {"r²SCAN": -1.16, "PBEsol": -1.18, "RPBE": -0.99}, "easiest_top_over_the_lowest_state_in_the_perfect_crystal_eV": {"r²SCAN": 1.3, "PBEsol": 1.26, "RPBE": 1.1}, "easiest_direction_less_the_perfect_crystal_eV": {"r²SCAN": 0.04, "PBEsol": 0.09, "RPBE": -0.02}, "agreement": "In PBEsol the migration barrier is higher along the boundary. In r²SCAN and RPBE the difference is within 0.05 eV of zero. They span 0.11 eV, or 122% of the largest.", "with_the_segregation_energy_counted": {"about": "That difference plus the segregation energy is the change in the activation energy of the flux that this defect carries, while it's dilute and in equilibrium with the perfect crystal. A strongly bound one soon fills its sites, and then gains less. Another defect may carry more.", "easiest_direction_less_the_perfect_crystal_eV": {"r²SCAN": -1.12, "PBEsol": -1.09, "RPBE": -1.0}, "agreement": "The methods agree on the sign. In r²SCAN, PBEsol and RPBE that flux has a lower activation energy along the boundary. They span 0.12 eV, or 11% of the largest."}, "log10_rates": {"about": "The common logarithm of (kT/h) exp(−E/kT), per second, with that migration barrier as E. The prefactor is assumed, and entropies and correlation are left out, so it may be off by a few powers of ten. It's for a defect that is already there.", "at_100_C": {"easiest direction": {"r²SCAN": -20.3, "PBEsol": -20.1, "RPBE": -15.3, "spread": 5.0}, "perfect crystal": {"r²SCAN": -19.7, "PBEsol": -18.8, "RPBE": -15.5, "spread": 4.2}}, "at_400_C": {"easiest direction": {"r²SCAN": -5.3, "PBEsol": -5.1, "RPBE": -2.5, "spread": 2.8}, "perfect crystal": {"r²SCAN": -4.9, "PBEsol": -4.4, "RPBE": -2.6, "spread": 2.3}}}}, "structures": {"of": "S in place of Co, with one Co vacancy, at the boundary, relaxed in r²SCAN", "cell_A": [[11.276, 0.0, 0.0], [0.0, 9.2068, 0.0], [0.0, 0.0, 24.1439]], "boundary_at_z_A": 12.07, "symbols": "Si Si Si Si Si Si Si Si Si Si Si Si Si Si Si Si Si Si Co Co Co Co Co Co Co Co Co Si Si Si Si Si Si Si Si Si Si Si Si Si Si Si Si Si Si Si Si Si Si Si Si Si Si Si Si Si Si Si Si Si Si Si Si Si Si Si Si Si Si Si Si Si Si Si Si Si Si Si Si Si Si Si Si Si Si Si Si Si Si Si Si Si Si Si Si Si Si Si Si Si Si Si Si Si Si Si Si Si Si Si Si Si Si Si Si Si Si Si Si Si Si Si Si Si Si Si Si Si Si Si Si Si Si Si Si Si Si Si Si Si Si Co Co Co Co Co Co Co Co Co Co Co Co Co Co Co Co Co Co Co Co Co Co Co Co Co Co Co Co Co Co Co Co Co Co Co Co Co Co Co Co Co Co Co Co Co Co Co Co Co Co Co Co Co Co Co S", "lowest_form_A": [[0.94, 2.66, 0.97], [0.94, 7.25, 1.17], [0.94, 2.05, 22.77], [0.94, 6.71, 22.86], [2.82, 5.31, 23.99], [2.82, 0.88, 24.14], [4.7, 2.66, 0.97], [4.7, 7.25, 1.17], [4.7, 2.05, 22.77], [4.7, 6.71, 22.86], [6.58, 5.31, 23.99], [6.58, 0.88, 24.14], [8.46, 2.66, 0.97], [8.46, 7.25, 1.17], [8.46, 2.05, 22.77], [8.46, 6.71, 22.86], [10.34, 5.31, 23.99], [10.34, 0.88, 24.14], [0.94, 4.94, 1.14], [0.94, 4.34, 22.95], [2.82, 7.7, 24.0], [4.7, 4.94, 1.14], [4.7, 4.34, 22.95], [6.58, 7.7, 24.0], [8.46, 4.94, 1.14], [8.46, 4.34, 22.95], [10.34, 7.7, 24.0], [2.82, 8.72, 2.09], [2.82, 4.17, 2.21], [0.94, 1.12, 3.19], [0.94, 5.7, 3.27], [2.82, 2.61, 4.26], [2.81, 7.23, 4.34], [0.93, 8.76, 5.42], [0.94, 4.16, 5.44], [2.81, 1.1, 6.47], [2.81, 5.69, 6.52], [0.93, 2.6, 7.55], [0.93, 7.21, 7.57], [2.81, 8.76, 8.64], [2.8, 4.15, 8.74], [0.92, 1.05, 9.72], [0.92, 5.62, 9.78], [2.8, 7.17, 10.69], [2.82, 2.5, 10.8], [0.76, 3.87, 11.83], [0.92, 8.46, 11.98], [2.82, 6.88, 13.02], [2.8, 1.91, 13.22], [0.91, 0.55, 14.17], [0.73, 5.17, 14.33], [2.84, 8.12, 15.26], [2.82, 3.43, 15.57], [0.95, 6.65, 16.34], [0.91, 1.97, 16.45], [2.82, 0.46, 17.49], [2.85, 5.08, 17.5], [0.95, 8.12, 18.52], [0.94, 3.52, 18.57], [2.82, 6.58, 19.6], [2.82, 1.97, 19.69], [0.94, 0.44, 20.73], [0.95, 5.04, 20.74], [2.82, 8.11, 21.72], [2.82, 3.58, 21.82], [6.57, 8.72, 2.09], [6.58, 4.17, 2.21], [4.7, 1.13, 3.2], [4.69, 5.7, 3.27], [6.57, 2.61, 4.26], [6.57, 7.24, 4.34], [4.69, 8.78, 5.42], [4.69, 4.17, 5.46], [6.57, 1.1, 6.48], [6.55, 5.69, 6.53], [4.68, 2.61, 7.57], [4.68, 7.22, 7.58], [6.56, 8.76, 8.64], [6.57, 4.16, 8.7], [4.69, 1.06, 9.77], [4.68, 5.61, 9.83], [6.57, 7.18, 10.67], [6.58, 2.56, 10.82], [4.82, 3.99, 11.97], [4.72, 8.5, 11.97], [6.64, 6.53, 12.96], [6.58, 1.94, 13.26], [4.72, 0.49, 14.19], [4.87, 5.07, 14.18], [6.58, 8.14, 15.25], [6.62, 3.54, 15.29], [4.7, 6.62, 16.3], [4.73, 1.96, 16.45], [6.59, 0.45, 17.49], [6.56, 5.05, 17.49], [4.71, 8.12, 18.52], [4.71, 3.53, 18.53], [6.58, 6.57, 19.59], [6.58, 1.97, 19.69], [4.7, 0.44, 20.73], [4.7, 5.04, 20.74], [6.58, 8.1, 21.72], [6.58, 3.58, 21.82], [10.33, 8.72, 2.09], [10.34, 4.17, 2.21], [8.45, 1.12, 3.19], [8.45, 5.7, 3.27], [10.33, 2.61, 4.26], [10.33, 7.23, 4.33], [8.45, 8.76, 5.42], [8.45, 4.16, 5.42], [10.33, 1.08, 6.44], [10.34, 5.68, 6.52], [8.44, 2.61, 7.55], [8.44, 7.22, 7.57], [10.33, 8.74, 8.63], [10.32, 4.13, 8.66], [8.44, 1.07, 9.72], [8.44, 5.65, 9.73], [10.32, 7.16, 10.68], [10.27, 2.48, 10.76], [8.42, 3.98, 11.91], [8.42, 8.45, 12.0], [10.32, 6.65, 13.02], [10.33, 2.04, 13.26], [8.47, 0.52, 14.16], [8.4, 5.11, 14.26], [10.32, 8.13, 15.26], [10.33, 3.53, 15.36], [8.47, 6.63, 16.32], [8.46, 1.99, 16.45], [10.33, 0.45, 17.5], [10.33, 5.05, 17.49], [8.46, 8.12, 18.52], [8.46, 3.52, 18.56], [10.34, 6.57, 19.6], [10.34, 1.97, 19.69], [8.46, 0.44, 20.73], [8.46, 5.04, 20.74], [10.34, 8.1, 21.72], [10.34, 3.58, 21.83], [2.82, 1.85, 2.0], [0.94, 8.04, 3.24], [2.82, 4.93, 4.36], [0.94, 1.86, 5.36], [2.81, 8.0, 6.5], [0.95, 4.91, 7.63], [2.81, 1.85, 8.66], [0.92, 7.96, 9.76], [2.78, 4.86, 11.06], [0.93, 1.6, 11.99], [0.93, 7.44, 14.06], [2.82, 1.22, 15.3], [0.96, 4.31, 16.39], [2.84, 7.36, 17.41], [0.94, 1.22, 18.6], [2.83, 4.27, 19.66], [0.94, 7.33, 20.68], [2.82, 1.17, 21.91], [6.58, 1.85, 2.0], [4.69, 8.05, 3.25], [6.56, 4.93, 4.36], [4.69, 1.87, 5.37], [6.56, 8.0, 6.5], [4.67, 4.92, 7.66], [6.56, 1.86, 8.68], [4.68, 7.96, 9.77], [6.61, 4.93, 10.94], [4.7, 1.67, 12.05], [4.75, 7.35, 14.01], [6.59, 1.22, 15.32], [4.71, 4.3, 16.3], [6.58, 7.36, 17.41], [4.7, 1.22, 18.59], [6.57, 4.26, 19.66], [4.7, 7.34, 20.68], [6.58, 1.17, 21.92], [10.34, 1.85, 2.0], [8.45, 8.04, 3.24], [10.33, 4.92, 4.35], [8.44, 1.86, 5.36], [10.33, 7.98, 6.49], [8.44, 4.92, 7.59], [10.32, 1.82, 8.62], [8.45, 8.0, 9.77], [10.29, 4.87, 10.84], [8.43, 1.63, 12.01], [10.26, 4.36, 13.25], [8.44, 7.41, 14.05], [10.32, 1.21, 15.33], [8.44, 4.31, 16.39], [10.34, 7.36, 17.42], [8.46, 1.21, 18.6], [10.34, 4.26, 19.66], [8.46, 7.33, 20.68], [10.34, 1.18, 21.91], [2.62, 4.49, 13.23]], "top_of_the_easiest_route_A": [[0.94, 2.66, 0.97], [0.94, 7.25, 1.17], [0.94, 2.05, 22.77], [0.94, 6.71, 22.86], [2.82, 5.31, 23.99], [2.82, 0.88, 24.14], [4.7, 2.66, 0.97], [4.7, 7.25, 1.17], [4.7, 2.05, 22.77], [4.7, 6.71, 22.86], [6.58, 5.31, 23.99], [6.58, 0.88, 24.14], [8.46, 2.66, 0.97], [8.46, 7.25, 1.17], [8.46, 2.05, 22.77], [8.46, 6.71, 22.86], [10.34, 5.31, 23.99], [10.34, 0.88, 24.14], [0.94, 4.94, 1.14], [0.94, 4.34, 22.95], [2.82, 7.7, 24.0], [4.7, 4.94, 1.14], [4.7, 4.34, 22.95], [6.58, 7.7, 24.0], [8.46, 4.94, 1.14], [8.46, 4.34, 22.95], [10.34, 7.7, 24.0], [2.82, 8.73, 2.09], [2.82, 4.18, 2.21], [0.94, 1.15, 3.2], [0.94, 5.73, 3.26], [2.81, 2.64, 4.25], [2.82, 7.27, 4.33], [0.95, 8.82, 5.4], [0.94, 4.22, 5.42], [2.81, 1.16, 6.49], [2.82, 5.76, 6.49], [0.92, 2.71, 7.53], [0.95, 7.3, 7.59], [2.86, 8.82, 8.62], [2.84, 4.27, 8.64], [0.8, 1.12, 9.46], [0.98, 5.72, 9.76], [2.89, 7.29, 10.68], [3.21, 2.92, 10.7], [1.04, 3.9, 11.69], [0.94, 8.1, 12.07], [2.86, 6.44, 13.0], [2.91, 1.86, 13.35], [0.95, 0.18, 14.64], [0.98, 4.9, 14.23], [2.88, 7.94, 15.26], [2.82, 3.41, 15.35], [0.95, 6.5, 16.36], [0.92, 1.9, 16.48], [2.83, 0.37, 17.55], [2.82, 4.97, 17.47], [0.94, 8.05, 18.51], [0.94, 3.46, 18.57], [2.82, 6.52, 19.61], [2.82, 1.93, 19.7], [0.94, 0.4, 20.75], [0.93, 5.01, 20.73], [2.82, 8.09, 21.71], [2.82, 3.56, 21.83], [6.58, 8.73, 2.09], [6.58, 4.18, 2.2], [4.69, 1.15, 3.2], [4.7, 5.73, 3.26], [6.56, 2.64, 4.25], [6.58, 7.27, 4.33], [4.7, 8.81, 5.4], [4.7, 4.21, 5.41], [6.57, 1.16, 6.45], [6.59, 5.75, 6.49], [4.68, 2.68, 7.55], [4.72, 7.29, 7.56], [6.61, 8.83, 8.61], [6.59, 4.23, 8.68], [4.74, 1.13, 9.69], [4.76, 5.75, 9.71], [6.6, 7.26, 10.66], [6.59, 2.64, 10.81], [4.88, 4.08, 12.02], [4.74, 8.44, 12.01], [6.57, 6.49, 12.92], [6.52, 1.9, 13.24], [4.72, 0.4, 14.22], [4.67, 5.01, 14.26], [6.6, 8.04, 15.24], [6.55, 3.47, 15.25], [4.72, 6.54, 16.33], [4.7, 1.9, 16.45], [6.57, 0.4, 17.49], [6.59, 4.99, 17.48], [4.71, 8.07, 18.52], [4.7, 3.48, 18.56], [6.58, 6.53, 19.59], [6.58, 1.94, 19.71], [4.7, 0.41, 20.75], [4.7, 5.01, 20.73], [6.58, 8.09, 21.72], [6.58, 3.57, 21.83], [10.34, 8.73, 2.09], [10.34, 4.18, 2.21], [8.45, 1.14, 3.19], [8.46, 5.73, 3.26], [10.34, 2.64, 4.25], [10.34, 7.27, 4.33], [8.47, 8.82, 5.39], [8.46, 4.21, 5.42], [10.32, 1.15, 6.43], [10.34, 5.75, 6.49], [8.41, 2.69, 7.51], [8.46, 7.28, 7.56], [10.31, 8.81, 8.62], [10.33, 4.23, 8.66], [8.41, 1.1, 9.71], [8.48, 5.68, 9.77], [10.35, 7.21, 10.69], [10.17, 2.68, 10.72], [8.43, 4.11, 11.97], [8.42, 8.48, 11.98], [10.36, 6.36, 12.97], [9.92, 2.22, 13.42], [8.44, 0.4, 14.19], [8.41, 5.0, 14.17], [10.29, 7.98, 15.24], [10.35, 3.44, 15.37], [8.45, 6.56, 16.3], [8.41, 1.93, 16.47], [10.32, 0.38, 17.57], [10.32, 4.99, 17.48], [8.45, 8.07, 18.52], [8.45, 3.49, 18.53], [10.34, 6.53, 19.6], [10.33, 1.93, 19.7], [8.45, 0.41, 20.75], [8.46, 5.02, 20.73], [10.34, 8.08, 21.71], [10.34, 3.56, 21.83], [2.82, 1.86, 2.0], [0.94, 8.07, 3.24], [2.82, 4.96, 4.34], [0.94, 1.92, 5.37], [2.83, 8.06, 6.49], [0.94, 5.01, 7.61], [2.79, 1.91, 8.74], [0.98, 8.09, 9.82], [2.92, 5.07, 10.88], [2.81, 4.1, 13.14], [0.96, 7.17, 14.09], [2.83, 1.05, 15.37], [0.93, 4.19, 16.37], [2.84, 7.27, 17.43], [0.94, 1.15, 18.62], [2.82, 4.22, 19.66], [0.94, 7.3, 20.68], [2.82, 1.16, 21.92], [6.57, 1.85, 2.0], [4.7, 8.06, 3.24], [6.58, 4.96, 4.34], [4.68, 1.91, 5.38], [6.59, 8.06, 6.48], [4.71, 4.99, 7.58], [6.56, 1.94, 8.64], [4.74, 8.08, 9.75], [6.59, 5.0, 10.93], [4.66, 1.64, 11.99], [4.74, 7.3, 14.02], [6.58, 1.14, 15.31], [4.71, 4.23, 16.36], [6.59, 7.31, 17.4], [4.71, 1.17, 18.62], [6.58, 4.23, 19.65], [4.7, 7.31, 20.69], [6.58, 1.16, 21.93], [10.34, 1.86, 2.0], [8.46, 8.06, 3.24], [10.34, 4.96, 4.34], [8.44, 1.92, 5.34], [10.35, 8.05, 6.49], [8.46, 5.0, 7.6], [10.25, 1.94, 8.6], [8.49, 8.01, 9.76], [10.39, 4.91, 10.95], [8.38, 1.72, 11.96], [13.04, 1.5, 11.37], [8.46, 7.28, 13.99], [10.26, 1.09, 15.43], [8.44, 4.25, 16.28], [10.33, 7.29, 17.41], [8.44, 1.18, 18.62], [10.32, 4.22, 19.65], [8.46, 7.31, 20.68], [10.34, 1.16, 21.92], [0.32, 0.99, 12.75]]}, "notes_on_the_results": {"doubts": ["For S in place of Co, with one Co vacancy, at the boundary: in this narrow cell it can travel through its periodic image, by a closed row of displaced atoms or by leaving a part of itself behind, which is no lone defect's route. Such forms, and the hops whose proposed paths do so, were set aside. ", "For S in place of Co, with one Co vacancy, at the boundary: its route along [1-10] passes a form with an atom on another element's site, and such routes weren't sought systematically.", "For S in place of Co, with one Co vacancy, at the boundary: its route along [11-1] passes a form with an atom on another element's site, and such routes weren't sought systematically.", "For S in place of Co, with one Co vacancy, in the perfect crystal: its route in any direction passes a form with an atom on another element's site, and such routes weren't sought systematically."]}, "run_times": ["search for forms and paths on the learned potential PET-MAD, 2 runs (197 atoms): 4,210 to 13,967 s each on 16 vCPUs (AMD EPYC, Intel Xeon).", "r²SCAN relaxations of forms, paths and saddles in the DFT code, 27 runs (197 atoms): 15 to 303 s each on one H100.", "force constants on the learned potential PET-MAD, from which DFT's optimiser starts, 21 runs (197 atoms): 64 to 488 s each on 8 vCPUs (AMD EPYC, Intel Xeon).", "search for forms and paths on the learned potential PET-MAD, 23 runs (95 to 197 atoms): 4 to 4,247 s each on 8 vCPUs (AMD EPYC, Intel Xeon).", "r²SCAN single point, with a search for lower electronic states, in the DFT code, 14 runs (197 to 324 atoms): 42 to 83 s each on one H100.", "PBEsol stresses of the perfect crystal, for its lattice, in the DFT code (3 atoms): 6 s on 16 vCPUs (AMD EPYC).", "PBEsol single point, with a search for lower electronic states, in the DFT code, 4 runs (197 atoms): 23 to 26 s each on one H100.", "RPBE stresses of the perfect crystal, for its lattice, in the DFT code (3 atoms): 6 s on 16 vCPUs (AMD EPYC).", "RPBE single point, with a search for lower electronic states, in the DFT code, 4 runs (197 atoms): 26 to 31 s each on one H100.", "PBEsol single point, with a search for lower electronic states, in the DFT code (198 atoms): 27 s on one H200.", "RPBE single point, with a search for lower electronic states, in the DFT code (198 atoms): 28 s on one H200.", "r²SCAN relaxations of forms, paths and saddles in the DFT code, 10 runs (95 atoms): 90 to 1,201 s each on 8 vCPUs (AMD EPYC, Intel Xeon).", "r²SCAN single point, with a search for lower electronic states, in the DFT code, 8 runs (95 to 96 atoms): 340 to 913 s each on 8 vCPUs (AMD EPYC, Intel Xeon).", "PBEsol single point, with a search for lower electronic states, in the DFT code, 4 runs (95 to 96 atoms): 149 to 361 s each on 8 vCPUs (AMD EPYC, Intel Xeon).", "RPBE single point, with a search for lower electronic states, in the DFT code, 4 runs (95 to 96 atoms): 137 to 391 s each on 8 vCPUs (AMD EPYC).", "r²SCAN relaxation (95 atoms): 61 s on 8 vCPUs (AMD EPYC).", "r²SCAN relaxation (323 atoms): 16 s on one H100."]}